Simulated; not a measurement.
{"material": "amorphous Si₇₆Zr₂₄ oxide", "nominal_atomic_percent": {"O": 66.67, "Si": 25.33, "Zr": 8.0}, "how_its_cells_were_made": "The learned potential PET-MAD-S 1.6 cooled 6 melts of about 100 atoms (starting temperature 4200 to 4500 K) at 91 to 99 K/ps, with its pressure corrected to DFT's, to 45% of their starting temperature, and then to 300 K in a few ps. VASP, in r²SCAN+rVV10 without spin, then relaxed each glass's atoms and volume at 0 K. Springs kept the hot anions from pairing. So fast a quench leaves more disorder than a real glass has, and the composition may really crystallise or unmix.", "cell": "Number 4 of 6. One cell's values scatter about the glass's.", "atoms_in_the_cell": {"O": 68, "Si": 26, "Zr": 8}, "structure": {"method": "A learned potential's quench, last relaxed in r²SCAN+rVV10 by our DFT code.", "cubic_cell_side_angstrom": 11.344, "positions_angstrom": {"O": [[6.93, 5.35, 9.17], [2.21, 7.3, 3.98], [10.63, 5.78, 1.93], [10.91, 2.49, 10.88], [4.83, 0.29, 9.47], [8.04, 6.04, 1.7], [6.69, 3.82, 5.65], [7.11, 1.51, 2.07], [9.99, 9.44, 10.33], [1.73, 4.8, 4.33], [9.95, 9.63, 7.77], [6.8, 6.15, 4.03], [3.42, 8.56, 1.9], [9.74, 4.54, 5.74], [0.98, 7.75, 1.69], [10.81, 5.76, 7.85], [3.74, 9.37, 8.41], [5.39, 6.96, 10.4], [9.13, 3.94, 0.65], [7.86, 8.36, 3.07], [4.63, 1.91, 2.37], [3.87, 0.32, 6.56], [9.68, 1.43, 1.74], [8.42, 9.48, 5.4], [8.38, 10.98, 3.35], [1.17, 0.52, 11.24], [2.63, 9.16, 10.81], [3.6, 11.06, 1.1], [1.0, 9.93, 8.94], [11.31, 6.53, 10.89], [11.04, 2.82, 4.11], [6.76, 7.95, 8.48], [1.63, 0.34, 5.24], [3.97, 2.28, 10.95], [9.84, 8.19, 1.14], [3.39, 2.2, 4.68], [5.93, 3.85, 3.22], [8.95, 7.01, 6.57], [6.3, 2.37, 9.45], [5.2, 9.3, 11.34], [5.91, 7.33, 1.68], [6.24, 9.94, 7.05], [0.05, 6.57, 5.43], [1.79, 0.98, 2.77], [1.6, 9.71, 3.4], [10.52, 0.43, 9.29], [3.84, 11.17, 3.92], [4.81, 6.25, 7.8], [7.6, 8.35, 11.16], [4.7, 5.39, 5.25], [2.0, 2.5, 6.75], [3.91, 2.61, 8.41], [8.59, 2.25, 4.87], [8.98, 4.19, 3.26], [1.93, 3.24, 1.66], [1.93, 7.52, 8.87], [5.96, 1.42, 4.72], [8.76, 3.18, 8.98], [8.32, 1.73, 10.95], [1.42, 1.86, 9.09], [1.96, 4.38, 8.81], [2.53, 6.27, 6.36], [7.33, 1.49, 6.99], [7.55, 10.7, 9.15], [6.27, 3.57, 0.65], [6.09, 9.9, 4.25], [8.45, 10.59, 0.86], [4.43, 8.0, 5.81]], "Si": [[6.07, 7.91, 0.18], [0.34, 1.29, 10.12], [6.06, 2.76, 1.99], [2.06, 8.29, 2.73], [9.57, 2.34, 0.4], [7.67, 9.69, 4.01], [2.33, 2.92, 8.3], [10.73, 10.12, 9.07], [2.14, 11.15, 3.78], [7.14, 6.97, 2.68], [8.37, 0.46, 1.97], [4.15, 6.5, 6.32], [3.66, 9.56, 0.63], [8.96, 9.19, 0.22], [11.03, 7.09, 1.02], [2.74, 1.28, 6.0], [5.96, 6.59, 8.89], [6.03, 4.8, 4.53], [10.18, 5.98, 6.38], [4.58, 1.33, 3.9], [9.23, 4.99, 1.92], [7.13, 2.24, 5.59], [4.74, 1.88, 9.6], [9.63, 3.44, 4.55], [2.36, 9.04, 9.21], [1.58, 6.23, 5.03]], "Zr": [[8.1, 1.31, 8.81], [0.84, 5.97, 9.18], [1.55, 3.04, 3.52], [4.81, 9.93, 5.76], [7.45, 3.85, 10.3], [5.69, 9.95, 9.04], [2.65, 1.48, 0.86], [8.26, 8.79, 7.19]]}}, "density": {"method": "The volume that VASP's r²SCAN+rVV10 gave after the learned potential's quench.", "known_error": "It was 4% from the measured density (root mean square) in 45 oxide glasses and dense films.", "g_per_cm3": 2.9}, "thermal_conductivity": {"method": "Calculated by the harmonic theory of Allen and Feldman, in r²SCAN+rVV10 without spin, by our plane-wave PAW DFT code. That relaxed the cell's atoms again at its volume, to 0.003 eV/Å, and found its force constants by perturbation theory, at 500 eV and Γ. They were interpolated to 4×4×4 wavevectors, with the long-ranged forces of the Born charges. A mode's diffusivity sums its couplings to the others by the heat flux, and we gave that sum's delta function a Gaussian's standard deviation of 1.4 meV, which is four spacings of the lower half of the modes. The modes have Bose–Einstein statistics, and the structure is frozen at every temperature. Anharmonicity, the long free paths of sound waves, any electrons' heat and a film's interfaces are left out.", "known_error": "It usually reads low, and it failed its check on films. For about 55 bulk oxide glasses at room temperature, it gave a median 0.8 of the measured value, and 0.65 to 1.1 for eight in ten. About a quarter of those were measured as diffusivities, which we multiplied by our own heat capacities. For 19 oxide and nitride films the median was 0.8 too, but that range was 0.5 to 1.6, and it predicted the changes between one laboratory's films no better than assuming none. In–Zn and In–Ga–Zn oxides read 0.45 to 0.75, and no oxide of Hf or Zr could be checked. Other temperatures are nearly unchecked, and the cold values can be much lower still, as Si₃N₄'s was at 100 K.", "at_300_k_w_per_m_k": 0.812, "along_x_y_and_z_at_300_k_w_per_m_k": [0.757, 0.855, 0.823], "by_temperature_w_per_m_k": {"100 K": 0.428, "150 K": 0.577, "200 K": 0.679, "250 K": 0.754, "300 K": 0.812, "400 K": 0.892, "500 K": 0.944, "600 K": 0.978}}, "dielectric_response": {"method": "Perturbation theory in r²SCAN+rVV10 by our DFT code, on a shifted 2×2×2 mesh, with the ions' part from the harmonic modes at Γ. One soft mode can dominate that part in a cell.", "known_error": "These weren't themselves checked against measurements. In 356 oxide cells both constants were a median 2% above those of a method in VASP, whose static constant erred by about 25% against measured oxides. That one was 1.6 to 1.8 times too high for five of nine films with much La or Zr, and only 0.4 to 0.6 of the four highest measured constants, those of Nb₂O₅, SrTa₂O₆, LaLuO₃ and a bismuth borate.", "electronic_dielectric_constant": 2.61, "static_dielectric_constant": 7.23, "mean_born_charges_e": {"O": -1.83, "Si": 3.43, "Zr": 4.39}}, "run_times": ["r²SCAN+rVV10 relaxation, perturbation theory with a field and Allen–Feldman sums in our DFT code (102 atoms): 548 s on 16 vCPUs (AMD EPYC)."]}